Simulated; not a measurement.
{"formula": "LaAg6Ga2", "space_group": "P4/mmm", "property": "electric field gradients and quadrupole couplings", "method": {"name": "r²SCAN", "program": "dft", "known_error": "In our tests on 74 crystals, 83 quadrupole couplings of various elements lay typically 10% from the measured ones, and within 25% four times in five, though small ones can be far off."}, "notes": ["The gradients are for atoms at rest. Vzz is the tensor's principal value of largest size. A coupling is the size of eQVzz/h, for the isotope's tabulated quadrupole moment Q (Stone, IAEA, INDC(NDS)-0833, 2021). A site's number counts its element's sites in the structure's order."], "caution": "Some of these results are doubtful; see the notes after them.", "values": {"sites": {"La": {"Vzz_1e21_V_per_m2": 5.89, "asymmetry": 0.0, "isotope": "139La", "quadrupole_coupling_size_MHz": 29.3, "highest_NQR_line_MHz": 6.29}, "Ag1": {"Vzz_1e21_V_per_m2": 3.18, "asymmetry": 0.0}, "Ag2": {"Vzz_1e21_V_per_m2": 1.47, "asymmetry": 0.0}, "Ag3": {"Vzz_1e21_V_per_m2": 4.43, "asymmetry": 0.53}, "Ga": {"Vzz_1e21_V_per_m2": 2.17, "asymmetry": 0.0, "Vzz_axis": "along c (towards a neighbouring Ga)", "isotope": "69Ga", "quadrupole_coupling_size_MHz": 8.96, "highest_NQR_line_MHz": 4.48}}}, "structure": {"cell": {"a": 4.423, "c": 8.941}, "sites": [["La", "1a", 0, 0, 0], ["Ag", "1b", 0, 0, 0.5], ["Ag", "1d", 0.5, 0.5, 0.5], ["Ag", "4i", 0, 0.5, 0.2968], ["Ga", "2h", 0.5, 0.5, 0.1377]], "relaxed_in": "r²SCAN", "starting_structure": "a calculated one from the Alexandria database"}, "ground_state": {"method": "r²SCAN", "program": "dft", "energy_above_hull_meV_per_atom": 37, "magnetic_order": "none"}, "notes_on_the_results": {"notes": ["By Löwdin's projections, Ga's p orbital along the axis of Vzz holds 0.85 electrons, and the two across it 0.93 each on average. These counts move charge from anions to cations, so they compare only between sites with like neighbours, and to about 0.03 electron. In our tests an imbalance of under 0.2 electron followed the gradient poorly.", "At La, Ag1, Ag2 and Ag3, a coarser mesh of k-points may change the gradient by up to a quarter, or by 0.04 × 10²¹ V/m² where it is small."]}, "run_times": {"this_property": ["r²SCAN single point with electric field gradients (9 atoms, 2,250 k-points): 20 s on 16 vCPUs (AMD EPYC).", "r²SCAN single point with electric field gradients (9 atoms, 1,000 k-points): 34 s on 4 vCPUs (AMD EPYC).", "r²SCAN single point (9 atoms, 486 k-points): 29 s on 4 vCPUs (AMD EPYC).", "Together these used 9.5 vCPU-minutes."]}}